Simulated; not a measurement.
{"material": "WNi₄ on GaAs(110)", "family": "metallic compounds on III–V and II–VI semiconductors", "design": {"semiconductor": "GaAs", "face": "(110)", "contact": "WNi4"}, "name": "WNi₄ on GaAs(110)", "semiconductor": "GaAs", "semiconductor_face": "(110)", "contact": "WNi4", "contact_structure": "relaxed from COD 1523560", "contact_space_group": "I4/m", "spin": "none, so any magnetic order is left out", "terminating_element": null, "segregated_element": null, "method": "Periodic cells of alternating semiconductor and contact, each with two interfaces and its own orientation of the contact, which takes the strain. The learned potential PET-MAD chose each cell's endings and arrangement. Our DFT code then relaxed all but the semiconductor's middle in r²SCAN (PAW, 480 eV). A barrier joins r²SCAN's Fermi level to the bulk's HSE06 band edges through the electrostatic potential in that middle, with spin–orbit coupling in the valence edge. It and the interface energy are means of the cell's two interfaces. The interface energy is against the bulk semiconductor and the strained contact, whose strain energy is the learned potential's, at the chemical potentials given, which are in the middle of any range that is left free, and against the pure element for any added atoms. That with no reservoir has each cell at the potentials that favour it least, of those that the two crystals allow. A relaxation has settled once its forces are under 0.12 eV/Å and the next step promises under 0.03 eV, or once they are under 0.35 eV/Å and two steps have gained under 0.03 eV.", "check_against_measurements": {"summary": "This method failed its comparison with measurements on such contacts. Against 47 published barriers of cleanly laid contacts on III–V crystals, nearly all pure metals and two on an antimony-covered face, it was 0.30 eV off (root mean square), and 0.19 eV too low on average. The difference between two contacts on one crystal was 0.22 eV off, which is worse than the 0.17 eV of predicting none, though the difference between two semiconductors under one metal did beat that. These compounds, the ordered alloys and interface energies are unchecked. So these values are this method's, and aren't known to be a real contact's.", "properties": {}}, "notes": ["arsenic's chemical potential is against its layers as r²SCAN relaxed them, which lie much further apart than in grey arsenic", "every interface is clean and at 0 K; the search lets the outer 3 to 4 Å of each crystal mix, which for a reactive metal can take up most or all of the contact, as that may be only 11 Å thick", "the search is short and can miss the lowest arrangement, and the barriers have no image lowering or band bending", "the k-mesh is shifted to leave out the zone's centre, so states at a band's very edge aren't sampled; a negative barrier means that the Fermi level lies in the band, and its size is rough", "VASP supplied the band edges' small steps from the k-mesh to the true extrema, and the spin–orbit shift"], "electron_barrier_eV": 0.65, "hole_barrier_eV": 0.58, "hse06_band_gap_eV": 1.23, "interface_energy_J_per_m2": 0.93, "interface_energy_with_no_reservoir_J_per_m2": 1.0, "values_are": "means over the cells", "cells_without_a_result": 0, "barrier_standard_error_eV": 0.1, "barrier_standard_error_is": "from the 0.14 eV by which such a contact's cells usually scatter", "chemical_potentials_against_the_elements_eV": {"Ga": -0.45, "As": -0.45, "W": -0.15, "Ni": -0.04}, "cells": [{"contact_face": "(110)", "contact_strains_percent": [1.9, -1.3], "area_angstrom2": 113.7, "formula": "As70Ga70Ni119W24", "electron_barrier_eV": 0.63, "hole_barrier_eV": 0.6, "interface_energy_J_per_m2": 0.8, "k_mesh": [4, 2, 1], "largest_force_eV_per_angstrom": 0.048, "relaxation_settled": true, "thickest_mixed_layer_angstrom": 0.8, "contact_atoms": 143, "contact_atoms_over_3.6_angstrom_from_the_semiconductors": 82, "structure_from_the_learned_potential": {"lattice_angstrom": [[-8.019, 5.671, 0.0], [-4.01, -11.341, 0.0], [3.562, -2.745, 41.582]], "species": ["Ni", "Ni", "Ni", "Ni", "Ni", "Ni", "Ni", "Ni", "W", "W", "W", "W", "W", "W", "W", "W", "Ni", "Ni", "Ni", "Ni", "Ni", "Ni", "Ni", "Ni", "Ni", "Ni", "Ni", "Ni", "Ni", "Ni", "Ni", "Ni", "Ni", "Ni", "Ni", "Ni", "Ni", "Ni", "Ni", "Ni", "Ga", "As", "As", "Ga", "Ga", "Ga", "Ga", "As", "Ni", "As", "As", "As", "As", "As", "Ga", "As", "Ga", "As", "Ga", "Ga", "Ga", "Ga", "Ga", "Ga", "Ga", "Ga", "As", "As", "As", "As", "As", "Ga", "As", "Ga", "As", "Ga", "As", "Ga", "As", "Ga", "As", "Ga", "As", "Ga", "As", "Ga", "As", "Ga", "As", "Ga", "As", "Ga", "As", "Ga", "As", "Ga", "As", "Ga", "As", "Ga", "As", "Ga", "As", "Ga", "As", "Ga", "As", "Ga", "As", "Ga", "As", "Ga", "As", "Ga", "As", "Ga", "As", "Ga", "As", "Ga", "As", "Ga", "As", "Ga", "As", "Ga", "As", "Ga", "As", "Ga", "As", "Ga", "As", "Ga", "As", "Ga", "As", "Ga", "As", "Ga", "As", "As", "As", "As", "As", "As", "Ga", "Ga", "Ga", "Ga", "Ga", "Ga", "Ga", "Ga", "Ga", "Ga", "As", "As", "As", "As", "As", "As", "Ga", "As", "Ga", "Ga", "As", "As", "As", "Ga", "Ga", "As", "As", "As", "As", "Ga", "Ga", "As", "Ga", "Ni", "Ni", "Ga", "Ni", "Ni", "Ga", "Ni", "Ni", "Ni", "Ni", "Ni", "Ni", "Ni", "Ni", "Ni", "Ni", "Ni", "Ni", "Ni", "Ni", "Ni", "Ni", "Ni", "Ni", "Ni", "Ni", "Ni", "Ni", "Ni", "Ni", "Ni", "Ni", "W", "W", "W", "W", "W", "W", "W", "W", "Ni", "Ni", "Ni", "Ni", "Ni", "Ni", "Ni", "Ni", "Ni", "Ni", "Ni", "Ni", "Ni", "Ni", "Ni", "Ni", "Ni", "Ni", "Ni", "Ni", "Ni", "Ni", "Ni", "Ni", "Ni", "Ni", "Ni", "Ni", "Ni", "Ni", "Ni", "Ni", "W", "W", "W", "W", "W", "W", "W", "W", "Ni", "Ni", "Ni", "Ni", "Ni", "Ni", "Ni", "Ni", "Ni", "Ni", "Ni", "Ni", "Ni", "Ni", "Ni", "Ni", "Ni", "Ni", "Ni", "Ni", "Ni", "Ni", "Ni", "Ni"], "cartesian_positions_angstrom": [[-6.156, 4.099, -16.472], [-5.178, -0.166, -16.48], [-6.642, -7.955, -16.423], [-1.674, -0.868, -16.434], [-7.684, -3.725, -16.418], [-11.184, -3.015, -16.403], [-8.696, 0.545, -16.439], [-4.173, -4.421, -16.388], [-8.242, 2.887, -15.722], [-4.699, 2.162, -15.716], [-3.735, -2.081, -15.687], [-7.253, -1.372, -15.682], [-5.224, -9.878, -15.626], [-2.713, -6.337, -15.642], [-6.202, -5.63, -15.613], [-9.737, -4.942, -15.61], [-6.774, 0.991, -14.955], [-3.284, 0.255, -14.866], [-2.267, -3.98, -14.861], [-8.225, -6.845, -14.8], [-5.814, -3.269, -14.842], [-9.291, -2.589, -14.839], [-7.796, 5.175, -14.822], [-4.731, -7.54, -14.791], [-6.261, 3.282, -14.188], [-6.809, -8.757, -14.04], [-5.372, -0.9, -14.089], [-7.842, -4.523, -14.015], [-11.362, -3.868, -14.005], [-1.852, -1.708, -13.996], [-8.847, -0.159, -13.986], [-4.266, -5.177, -13.884], [-8.275, 2.226, -13.323], [-4.013, -2.74, -13.292], [-4.778, 1.409, -13.287], [-1.43, 0.527, -13.268], [-9.906, -5.868, -13.235], [-7.374, -2.156, -13.256], [-2.777, -7.231, -13.208], [-6.379, -6.413, -13.161], [-6.846, 0.389, -12.645], [-3.536, -0.573, -12.549], [-8.316, -7.466, -12.368], [-9.471, -3.602, -12.466], [-5.979, -3.939, -12.472], [-2.329, -4.082, -12.46], [-5.062, -8.713, -12.376], [-7.944, 4.447, -12.414], [-6.309, 2.704, -11.921], [-4.429, -6.422, -11.904], [-8.879, -1.186, -11.846], [-1.866, 1.58, -10.14], [-9.947, -4.355, -10.125], [-6.07, 1.437, -10.053], [-3.911, 0.182, -10.119], [-2.081, -4.163, -9.983], [-8.01, 5.669, -10.088], [-6.119, -4.217, -9.992], [-8.138, 0.077, -9.778], [-4.084, -5.492, -9.673], [-8.001, -5.842, -10.079], [-10.003, -2.924, -8.072], [-5.986, -8.539, -8.019], [-6.026, 2.83, -7.998], [-2.025, -2.734, -7.978], [-6.01, -2.774, -8.01], [-4.009, -1.331, -8.11], [-8.005, 4.269, -8.059], [-8.0, -7.156, -8.024], [-3.983, -7.156, -7.955], [-8.051, -1.463, -7.949], [-4.01, 0.0, -6.015], [-6.015, -4.253, -6.015], [-8.019, -5.671, -6.015], [-6.015, 1.418, -6.015], [-4.01, -11.341, -6.015], [-2.005, -4.253, -6.015], [-4.01, -5.671, -6.015], [-2.005, 1.418, -6.015], [-8.019, 0.0, -6.015], [-10.024, -4.253, -6.015], [-6.015, -8.506, -4.01], [-4.01, -1.418, -4.01], [-6.015, -2.835, -4.01], [-8.019, -7.088, -4.01], [-10.024, -2.835, -4.01], [-8.019, 4.253, -4.01], [-2.005, -2.835, -4.01], [-4.01, -7.088, -4.01], [-6.015, 2.835, -4.01], [-8.019, -1.418, -4.01], [-4.01, -5.671, -2.005], [-2.005, 1.418, -2.005], [-4.01, 0.0, -2.005], [-6.015, -4.253, -2.005], [-8.019, 0.0, -2.005], [-10.024, -4.253, -2.005], [0.0, 0.0, -2.005], [-2.005, -4.253, -2.005], [-8.019, -5.671, -2.005], [-6.015, 1.418, -2.005], [-2.005, -2.835, 0.0], [-4.01, -7.088, 0.0], [-6.015, -8.506, 0.0], [-4.01, -1.418, 0.0], [-6.015, 2.835, 0.0], [-8.019, -1.418, 0.0], [-10.024, -2.835, 0.0], [-8.019, 4.253, 0.0], [-6.015, -2.835, 0.0], [-8.019, -7.088, 0.0], [0.0, 0.0, 2.005], [-2.005, -4.253, 2.005], [-4.01, -5.671, 2.005], [-6.015, -9.924, 2.005], [-8.019, -5.671, 2.005], [-6.015, 1.418, 2.005], [-8.019, 0.0, 2.005], [-10.024, -4.253, 2.005], [-4.01, 0.0, 2.005], [-6.015, -4.253, 2.005], [-10.024, -2.835, 4.01], [-8.019, 4.253, 4.01], [-2.005, -2.835, 4.01], [-4.01, -7.088, 4.01], [-6.015, -2.835, 4.01], [-8.019, -7.088, 4.01], [-6.015, 2.835, 4.01], [-8.019, -1.418, 4.01], [-6.015, -8.506, 4.01], [-4.01, -1.418, 4.01], [-8.019, 0.0, 6.015], [-10.024, -4.253, 6.015], [0.0, 0.0, 6.015], [-2.005, -4.253, 6.015], [-4.01, 0.0, 6.015], [-6.015, -4.253, 6.015], [-8.019, -5.671, 6.015], [-6.015, 1.418, 6.015], [-4.01, -5.671, 6.015], [-2.005, 1.418, 6.015], [-8.023, -7.108, 7.992], [-8.011, 4.238, 8.003], [-4.025, -7.104, 8.035], [-3.998, -1.406, 8.041], [-8.023, -1.408, 8.04], [-6.007, -2.807, 7.99], [-10.024, -2.825, 8.003], [-2.007, -2.833, 8.011], [-6.013, 2.815, 8.037], [-6.024, -8.539, 8.062], [-8.038, -5.619, 9.917], [-8.03, 5.67, 9.977], [-4.02, -5.645, 10.002], [-7.994, 0.019, 10.049], [-4.017, -0.009, 10.074], [-6.032, -4.258, 9.975], [-10.047, -4.247, 10.01], [-2.003, -4.27, 10.014], [-6.002, 1.4, 10.052], [-1.987, 1.39, 10.105], [-7.972, -7.182, 11.757], [-9.953, -2.671, 11.853], [-8.008, 4.167, 11.91], [-6.04, -2.82, 11.924], [-2.061, -2.805, 11.969], [-4.07, -1.413, 12.12], [-7.98, -1.307, 12.121], [-3.934, -6.918, 12.145], [-5.977, 2.795, 12.091], [-6.016, -8.602, 12.182], [-6.297, 0.879, 13.994], [-5.543, -4.204, 14.039], [-2.0, -4.261, 14.065], [-9.132, -3.633, 14.113], [-7.396, 4.836, 14.148], [-7.924, -7.217, 14.153], [-2.697, -0.03, 14.173], [-4.421, -8.142, 14.263], [-3.851, -5.783, 14.38], [-6.464, -9.163, 14.611], [-8.456, -0.825, 14.667], [-1.498, -2.061, 14.698], [-5.936, 2.941, 14.734], [-4.994, -1.483, 14.77], [-7.49, -5.015, 14.877], [-11.075, -4.31, 14.941], [-8.056, 1.628, 15.403], [-3.625, -3.377, 15.465], [-7.027, -2.666, 15.486], [-4.476, 0.926, 15.471], [-10.449, -1.966, 15.519], [-5.988, -6.841, 15.584], [-9.537, -6.118, 15.612], [-0.989, 0.237, 15.653], [-6.588, -0.29, 16.227], [-2.078, -5.289, 16.26], [-3.09, -1.024, 16.315], [-7.591, 3.931, 16.366], [-8.057, -8.108, 16.367], [-5.565, -4.588, 16.389], [-9.088, -3.858, 16.456], [-4.587, -8.834, 16.47], [-4.072, -6.478, 17.081], [-1.636, -2.944, 17.061], [-6.13, 2.016, 17.074], [-8.603, -1.508, 17.118], [-2.635, 1.327, 17.12], [-5.142, -2.228, 17.133], [-7.626, -5.779, 17.191], [-11.142, -5.071, 17.228], [-8.188, 0.836, 17.886], [-5.674, 4.342, 17.953], [-4.678, 0.119, 17.909], [-3.662, -4.15, 17.931], [-6.172, -7.682, 17.961], [-10.684, -2.717, 17.971], [-7.169, -3.439, 17.962], [-1.17, -0.618, 17.963], [-6.732, -1.083, 18.69], [-10.223, -0.384, 18.699], [-9.232, -4.657, 18.78], [-5.71, -5.362, 18.746], [-4.734, -9.619, 18.781], [-7.739, 3.142, 18.723], [-4.226, 2.438, 18.728], [-3.234, -1.81, 18.708], [-6.282, 1.255, 19.511], [-1.761, -3.707, 19.517], [-8.774, -2.292, 19.552], [-5.269, -3.006, 19.546], [-4.261, -7.253, 19.555], [-11.288, -5.858, 19.57], [-7.776, -6.559, 19.574], [-2.78, 0.539, 19.531], [-8.333, 0.052, 20.292], [-3.814, -4.92, 20.321], [-10.835, -3.511, 20.344], [-7.324, -4.219, 20.338], [-6.324, -8.471, 20.34], [-1.322, -1.383, 20.328], [-5.823, 3.575, 20.333], [-4.832, -0.662, 20.298], [-7.878, 2.396, 21.118], [-3.369, -2.565, 21.119], [-10.379, -1.151, 21.131], [-6.877, -1.857, 21.119], [-5.866, -6.119, 21.148], [-4.869, -10.37, 21.135], [-9.374, -5.412, 21.152], [-4.372, 1.687, 21.115], [-1.914, -4.482, 21.92], [-5.424, -3.777, 21.935], [-4.415, -8.034, 21.953], [-8.928, -3.071, 21.944], [-7.925, -7.329, 21.956], [-2.922, -0.228, 21.912], [-7.419, 4.725, 21.939], [-6.433, 0.479, 21.906], [-8.488, -0.732, 22.737], [-3.972, -5.697, 22.748], [-10.976, -4.28, 22.758], [-7.477, -4.991, 22.76], [-6.471, -9.239, 22.746], [-1.463, -2.146, 22.73], [-5.973, 2.807, 22.744], [-4.983, -1.436, 22.729], [-8.029, 1.622, 23.53], [-3.523, -3.338, 23.536], [-10.526, -1.933, 23.572], [-7.03, -2.631, 23.555], [-6.02, -6.9, 23.578], [-0.995, 0.21, 23.53], [-9.519, -6.183, 23.568], [-4.526, 0.925, 23.518], [-2.076, -5.261, 24.32], [-5.584, -4.554, 24.332], [-4.551, -8.808, 24.359], [-9.067, -3.84, 24.354], [-8.079, -8.102, 24.354], [-3.066, -0.99, 24.279], [-7.561, 3.952, 24.318], [-6.591, -0.287, 24.306]]}, "structure_relaxed_in_r2scan": {"lattice_angstrom": [[-8.019, 5.671, 0.0], [-4.01, -11.341, 0.0], [3.55, -2.737, 41.574]], "species": ["Ni", "Ni", "Ni", "Ni", "Ni", "Ni", "Ni", "Ni", "W", "W", "W", "W", "W", "W", "W", "W", "Ni", "Ni", "Ni", "Ni", "Ni", "Ni", "Ni", "Ni", "Ni", "Ni", "Ni", "Ni", "Ni", "Ni", "Ni", "Ni", "Ni", "Ni", "Ni", "Ni", "Ni", "Ni", "Ni", "Ni", "Ga", "As", "As", "Ga", "Ga", "Ga", "Ga", "As", "Ni", "As", "As", "As", "As", "As", "Ga", "As", "Ga", "As", "Ga", "Ga", "Ga", "Ga", "Ga", "Ga", "Ga", "Ga", "As", "As", "As", "As", "As", "Ga", "As", "Ga", "As", "Ga", "As", "Ga", "As", "Ga", "As", "Ga", "As", "Ga", "As", "Ga", "As", "Ga", "As", "Ga", "As", "Ga", "As", "Ga", "As", "Ga", "As", "Ga", "As", "Ga", "As", "Ga", "As", "Ga", "As", "Ga", "As", "Ga", "As", "Ga", "As", "Ga", "As", "Ga", "As", "Ga", "As", "Ga", "As", "Ga", "As", "Ga", "As", "Ga", "As", "Ga", "As", "Ga", "As", "Ga", "As", "Ga", "As", "Ga", "As", "Ga", "As", "Ga", "As", "Ga", "As", "As", "As", "As", "As", "As", "Ga", "Ga", "Ga", "Ga", "Ga", "Ga", "Ga", "Ga", "Ga", "Ga", "As", "As", "As", "As", "As", "As", "Ga", "As", "Ga", "Ga", "As", "As", "As", "Ga", "Ga", "As", "As", "As", "As", "Ga", "Ga", "As", "Ga", "Ni", "Ni", "Ga", "Ni", "Ni", "Ga", "Ni", "Ni", "Ni", "Ni", "Ni", "Ni", "Ni", "Ni", "Ni", "Ni", "Ni", "Ni", "Ni", "Ni", "Ni", "Ni", "Ni", "Ni", "Ni", "Ni", "Ni", "Ni", "Ni", "Ni", "Ni", "Ni", "W", "W", "W", "W", "W", "W", "W", "W", "Ni", "Ni", "Ni", "Ni", "Ni", "Ni", "Ni", "Ni", "Ni", "Ni", "Ni", "Ni", "Ni", "Ni", "Ni", "Ni", "Ni", "Ni", "Ni", "Ni", "Ni", "Ni", "Ni", "Ni", "Ni", "Ni", "Ni", "Ni", "Ni", "Ni", "Ni", "Ni", "W", "W", "W", "W", "W", "W", "W", "W", "Ni", "Ni", "Ni", "Ni", "Ni", "Ni", "Ni", "Ni", "Ni", "Ni", "Ni", "Ni", "Ni", "Ni", "Ni", "Ni", "Ni", "Ni", "Ni", "Ni", "Ni", "Ni", "Ni", "Ni"], "cartesian_positions_angstrom": [[-6.144, 4.092, -16.478], [-5.172, -0.176, -16.486], [-6.625, -7.962, -16.424], [-1.671, -0.882, -16.435], [-7.675, -3.734, -16.41], [-11.171, -3.026, -16.397], [-8.688, 0.534, -16.441], [-4.17, -4.436, -16.387], [-8.231, 2.884, -15.717], [-4.68, 2.16, -15.72], [-3.732, -2.094, -15.686], [-7.243, -1.366, -15.682], [-5.215, -9.885, -15.623], [-2.697, -6.335, -15.646], [-6.193, -5.63, -15.62], [-9.733, -4.95, -15.612], [-6.763, 0.998, -14.968], [-3.283, 0.262, -14.875], [-2.255, -3.983, -14.864], [-8.211, -6.845, -14.799], [-5.813, -3.27, -14.84], [-9.282, -2.595, -14.834], [-7.789, 5.176, -14.82], [-4.714, -7.534, -14.8], [-6.24, 3.275, -14.197], [-6.803, -8.757, -14.05], [-5.38, -0.898, -14.097], [-7.849, -4.539, -14.008], [-11.366, -3.87, -14.0], [-1.861, -1.715, -14.023], [-8.828, -0.172, -13.996], [-4.255, -5.178, -13.886], [-8.244, 2.247, -13.316], [-4.034, -2.702, -13.273], [-4.783, 1.414, -13.275], [-1.433, 0.506, -13.252], [-9.912, -5.879, -13.236], [-7.368, -2.168, -13.264], [-2.758, -7.227, -13.211], [-6.361, -6.424, -13.182], [-6.845, 0.415, -12.659], [-3.524, -0.515, -12.568], [-8.307, -7.367, -12.326], [-9.478, -3.607, -12.455], [-5.993, -3.955, -12.474], [-2.3, -3.986, -12.461], [-5.084, -8.723, -12.36], [-7.934, 4.471, -12.42], [-6.272, 2.768, -11.903], [-4.418, -6.439, -11.923], [-8.853, -1.192, -11.859], [-1.877, 1.582, -10.109], [-9.958, -4.349, -10.11], [-6.07, 1.443, -10.044], [-3.924, 0.194, -10.124], [-2.091, -4.158, -9.968], [-8.022, 5.662, -10.095], [-6.127, -4.242, -9.991], [-8.142, 0.094, -9.797], [-4.086, -5.502, -9.685], [-8.022, -5.864, -10.072], [-10.006, -2.923, -8.079], [-5.99, -8.531, -8.013], [-6.034, 2.834, -7.997], [-2.034, -2.73, -7.977], [-6.015, -2.783, -8.022], [-4.02, -1.327, -8.105], [-8.012, 4.273, -8.049], [-8.007, -7.155, -8.0], [-3.983, -7.154, -7.947], [-8.052, -1.457, -7.955], [-4.01, 0.0, -6.015], [-6.015, -4.253, -6.015], [-8.019, -5.671, -6.015], [-6.015, 1.418, -6.015], [-4.01, -11.341, -6.015], [-2.005, -4.253, -6.015], [-4.01, -5.671, -6.015], [-2.005, 1.418, -6.015], [-8.019, 0.0, -6.015], [-10.024, -4.253, -6.015], [-6.015, -8.506, -4.01], [-4.01, -1.418, -4.01], [-6.015, -2.835, -4.01], [-8.019, -7.088, -4.01], [-10.024, -2.835, -4.01], [-8.019, 4.253, -4.01], [-2.005, -2.835, -4.01], [-4.01, -7.088, -4.01], [-6.015, 2.835, -4.01], [-8.019, -1.418, -4.01], [-4.01, -5.671, -2.005], [-2.005, 1.418, -2.005], [-4.01, 0.0, -2.005], [-6.015, -4.253, -2.005], [-8.019, 0.0, -2.005], [-10.024, -4.253, -2.005], [0.0, 0.0, -2.005], [-2.005, -4.253, -2.005], [-8.019, -5.671, -2.005], [-6.015, 1.418, -2.005], [-2.005, -2.835, 0.0], [-4.01, -7.088, 0.0], [-6.015, -8.506, 0.0], [-4.01, -1.418, 0.0], [-6.015, 2.835, 0.0], [-8.019, -1.418, 0.0], [-10.024, -2.835, 0.0], [-8.019, 4.253, 0.0], [-6.015, -2.835, 0.0], [-8.019, -7.088, 0.0], [0.0, 0.0, 2.005], [-2.005, -4.253, 2.005], [-4.01, -5.671, 2.005], [-6.015, -9.924, 2.005], [-8.019, -5.671, 2.005], [-6.015, 1.418, 2.005], [-8.019, 0.0, 2.005], [-10.024, -4.253, 2.005], [-4.01, 0.0, 2.005], [-6.015, -4.253, 2.005], [-10.024, -2.835, 4.01], [-8.019, 4.253, 4.01], [-2.005, -2.835, 4.01], [-4.01, -7.088, 4.01], [-6.015, -2.835, 4.01], [-8.019, -7.088, 4.01], [-6.015, 2.835, 4.01], [-8.019, -1.418, 4.01], [-6.015, -8.506, 4.01], [-4.01, -1.418, 4.01], [-8.019, 0.0, 6.015], [-10.024, -4.253, 6.015], [0.0, 0.0, 6.015], [-2.005, -4.253, 6.015], [-4.01, 0.0, 6.015], [-6.015, -4.253, 6.015], [-8.019, -5.671, 6.015], [-6.015, 1.418, 6.015], [-4.01, -5.671, 6.015], [-2.005, 1.418, 6.015], [-8.022, -7.11, 7.987], [-8.007, 4.238, 7.996], [-4.02, -7.102, 8.025], [-3.998, -1.407, 8.028], [-8.022, -1.41, 8.027], [-6.01, -2.808, 7.996], [-10.022, -2.826, 8.011], [-2.005, -2.83, 8.01], [-6.008, 2.818, 8.036], [-6.018, -8.534, 8.065], [-8.038, -5.636, 9.928], [-8.018, 5.675, 9.97], [-4.016, -5.629, 9.985], [-7.993, 0.02, 10.032], [-4.009, -0.022, 10.067], [-6.041, -4.265, 9.968], [-10.037, -4.245, 10.016], [-1.997, -4.256, 10.005], [-5.994, 1.395, 10.039], [-1.98, 1.388, 10.096], [-7.968, -7.222, 11.761], [-9.955, -2.656, 11.874], [-7.991, 4.18, 11.895], [-6.06, -2.827, 11.927], [-2.052, -2.788, 11.969], [-4.088, -1.434, 12.081], [-7.981, -1.285, 12.109], [-3.943, -6.9, 12.12], [-5.988, 2.786, 12.082], [-5.986, -8.603, 12.182], [-6.281, 0.875, 13.998], [-5.521, -4.166, 14.068], [-1.982, -4.232, 14.06], [-9.141, -3.652, 14.133], [-7.425, 4.832, 14.158], [-7.924, -7.189, 14.159], [-2.696, -0.022, 14.19], [-4.42, -8.119, 14.27], [-3.836, -5.78, 14.334], [-6.459, -9.146, 14.596], [-8.455, -0.83, 14.676], [-1.508, -2.043, 14.742], [-5.938, 2.957, 14.716], [-4.978, -1.481, 14.778], [-7.476, -5.005, 14.888], [-11.096, -4.308, 14.94], [-8.049, 1.632, 15.384], [-3.627, -3.407, 15.453], [-7.031, -2.669, 15.465], [-4.465, 0.941, 15.475], [-10.453, -1.966, 15.518], [-5.989, -6.83, 15.584], [-9.537, -6.096, 15.6], [-0.995, 0.248, 15.67], [-6.582, -0.273, 16.22], [-2.078, -5.285, 16.259], [-3.093, -1.026, 16.328], [-7.588, 3.913, 16.378], [-8.066, -8.111, 16.366], [-5.561, -4.604, 16.415], [-9.093, -3.872, 16.474], [-4.595, -8.831, 16.468], [-4.073, -6.492, 17.074], [-1.645, -2.96, 17.052], [-6.131, 2.004, 17.067], [-8.598, -1.518, 17.112], [-2.633, 1.321, 17.127], [-5.143, -2.241, 17.126], [-7.64, -5.79, 17.192], [-11.144, -5.084, 17.225], [-8.192, 0.834, 17.884], [-5.674, 4.343, 17.962], [-4.679, 0.116, 17.914], [-3.661, -4.157, 17.938], [-6.178, -7.677, 17.966], [-10.689, -2.714, 17.973], [-7.168, -3.441, 17.96], [-1.168, -0.621, 17.979], [-6.729, -1.074, 18.678], [-10.216, -0.378, 18.692], [-9.234, -4.653, 18.777], [-5.715, -5.356, 18.749], [-4.732, -9.614, 18.771], [-7.732, 3.144, 18.717], [-4.23, 2.446, 18.72], [-3.232, -1.807, 18.7], [-6.284, 1.254, 19.501], [-1.759, -3.703, 19.504], [-8.774, -2.289, 19.534], [-5.271, -3.0, 19.53], [-4.263, -7.248, 19.538], [-11.288, -5.858, 19.567], [-7.777, -6.558, 19.569], [-2.781, 0.537, 19.521], [-8.334, 0.049, 20.298], [-3.814, -4.922, 20.328], [-10.835, -3.51, 20.346], [-7.324, -4.222, 20.343], [-6.323, -8.473, 20.346], [-1.32, -1.386, 20.338], [-5.823, 3.573, 20.343], [-4.833, -0.664, 20.306], [-7.878, 2.39, 21.114], [-3.371, -2.572, 21.11], [-10.383, -1.156, 21.124], [-6.88, -1.862, 21.109], [-5.869, -6.125, 21.145], [-4.87, -10.375, 21.129], [-9.374, -5.414, 21.147], [-4.373, 1.681, 21.11], [-1.913, -4.481, 21.917], [-5.427, -3.774, 21.93], [-4.416, -8.029, 21.948], [-8.927, -3.067, 21.94], [-7.927, -7.328, 21.955], [-2.922, -0.227, 21.909], [-7.416, 4.724, 21.94], [-6.434, 0.481, 21.904], [-8.488, -0.72, 22.732], [-3.972, -5.687, 22.746], [-10.975, -4.271, 22.749], [-7.474, -4.985, 22.757], [-6.471, -9.233, 22.738], [-1.462, -2.137, 22.726], [-5.974, 2.814, 22.74], [-4.982, -1.427, 22.725], [-8.032, 1.629, 23.52], [-3.525, -3.326, 23.516], [-10.527, -1.924, 23.55], [-7.032, -2.622, 23.534], [-6.021, -6.895, 23.564], [-0.996, 0.217, 23.512], [-9.518, -6.178, 23.556], [-4.529, 0.928, 23.503], [-2.081, -5.261, 24.322], [-5.584, -4.548, 24.33], [-4.547, -8.805, 24.362], [-9.063, -3.832, 24.352], [-8.083, -8.101, 24.36], [-3.065, -0.982, 24.278], [-7.558, 3.959, 24.32], [-6.594, -0.286, 24.308]]}}, {"contact_face": "(101)", "contact_strains_percent": [0.0, -0.2], "area_angstrom2": 113.7, "formula": "As66Ga67Ni119W24", "electron_barrier_eV": 0.67, "hole_barrier_eV": 0.56, "interface_energy_J_per_m2": 1.05, "k_mesh": [6, 2, 1], "largest_force_eV_per_angstrom": 0.047, "relaxation_settled": true, "thickest_mixed_layer_angstrom": 1.0, "contact_atoms": 143, "contact_atoms_over_3.6_angstrom_from_the_semiconductors": 86, "structure_from_the_learned_potential": {"lattice_angstrom": [[0.0, 5.671, 0.0], [-20.049, 0.0, 0.0], [-6.057, 0.915, 40.045]], "species": ["Ni", "Ni", "Ni", "Ni", "Ni", "Ni", "W", "W", "W", "W", "W", "W", "Ni", "Ni", "Ni", "Ni", "Ni", "Ni", "Ni", "Ni", "Ni", "Ni", "Ni", "Ni", "Ni", "Ni", "Ni", "Ni", "Ni", "Ni", "Ni", "Ni", "Ni", "Ni", "Ni", "Ni", "Ga", "As", "Ga", "Ga", "Ga", "Ga", "Ga", "As", "As", "As", "As", "As", "As", "As", "As", "As", "Ga", "As", "Ga", "Ga", "Ga", "Ga", "Ga", "Ga", "Ga", "Ga", "Ga", "As", "As", "As", "As", "As", "Ga", "As", "Ga", "As", "Ga", "As", "Ga", "As", "Ga", "As", "Ga", "As", "Ga", "As", "Ga", "As", "Ga", "As", "Ga", "As", "Ga", "As", "Ga", "As", "Ga", "As", "Ga", "As", "Ga", "As", "Ga", "As", "Ga", "As", "Ga", "As", "Ga", "As", "Ga", "As", "Ga", "As", "Ga", "As", "Ga", "As", "Ga", "As", "Ga", "As", "Ga", "As", "Ga", "As", "Ga", "As", "Ga", "As", "Ga", "As", "Ga", "As", "Ga", "As", "Ga", "As", "Ga", "As", "Ga", "As", "As", "As", "As", "As", "Ga", "As", "Ga", "Ga", "Ga", "Ga", "Ga", "Ga", "Ga", "As", "Ga", "As", "As", "As", "Ga", "As", "As", "Ga", "As", "Ga", "As", "Ga", "As", "Ga", "Ga", "Ni", "As", "Ni", "Ni", "Ni", "Ni", "Ni", "Ga", "Ni", "Ni", "Ni", "Ni", "Ni", "Ni", "Ni", "Ni", "Ni", "Ni", "Ni", "Ni", "Ni", "Ni", "Ni", "Ni", "Ni", "W", "W", "W", "W", "W", "W", "Ni", "Ni", "Ni", "Ni", "Ni", "Ni", "Ni", "Ni", "Ni", "Ni", "Ni", "Ni", "Ni", "Ni", "Ni", "Ni", "Ni", "Ni", "Ni", "Ni", "Ni", "Ni", "Ni", "Ni", "W", "W", "W", "W", "W", "W", "Ni", "Ni", "Ni", "Ni", "Ni", "Ni", "Ni", "Ni", "Ni", "Ni", "Ni", "Ni", "Ni", "Ni", "Ni", "Ni", "Ni", "Ni", "Ni", "Ni", "Ni", "Ni", "Ni", "Ni", "W", "W", "W", "W", "W", "W", "Ni", "Ni", "Ni", "Ni", "Ni", "Ni", "Ni", "Ni", "Ni", "Ni", "Ni", "Ni", "Ni", "Ni", "Ni", "Ni", "Ni", "Ni"], "cartesian_positions_angstrom": [[-1.16, 3.397, -16.369], [-17.852, 0.578, -16.354], [-11.173, 0.579, -16.265], [-14.522, 3.419, -16.256], [-4.493, 0.572, -16.304], [-7.836, 3.403, -16.244], [-18.817, 3.972, -15.8], [-15.473, 1.144, -15.689], [-12.112, 3.996, -15.658], [-2.126, 1.126, -15.729], [-8.792, 1.127, -15.656], [-5.441, 3.971, -15.669], [-19.753, 1.718, -15.276], [-16.445, 4.55, -15.168], [-3.074, 4.517, -15.16], [-13.099, 1.771, -15.062], [-6.365, 1.738, -15.098], [-9.752, 4.535, -15.064], [-10.697, 2.234, -14.519], [-0.678, 5.059, -14.598], [-17.399, 2.244, -14.559], [-14.049, 5.116, -14.446], [-4.005, 2.228, -14.483], [-7.359, 5.102, -14.434], [-1.652, 2.848, -13.993], [-18.41, 5.72, -13.979], [-11.727, 5.806, -13.886], [-4.976, 5.727, -13.912], [-15.135, 2.909, -13.804], [-8.332, 2.799, -13.808], [-19.339, 3.374, -13.351], [-15.992, 0.492, -13.27], [-12.538, 3.452, -13.209], [-2.587, 0.374, -13.244], [-9.302, 0.455, -13.175], [-5.898, 3.464, -13.169], [-0.283, 1.224, -13.024], [-17.136, 4.097, -12.927], [-6.818, 1.244, -12.808], [-13.686, 1.35, -12.734], [-10.211, 2.488, -12.22], [-17.827, 1.704, -12.24], [-3.143, 2.445, -12.185], [-14.442, 4.464, -12.171], [-7.934, 4.43, -12.203], [-0.95, 4.522, -12.237], [-4.189, 4.673, -12.052], [-11.078, 4.804, -11.979], [-6.073, 1.56, -10.213], [-13.885, 1.462, -10.124], [-2.172, 1.536, -10.011], [-9.945, 1.535, -9.955], [-0.171, 5.702, -10.056], [-17.973, 1.165, -9.928], [-7.973, 5.735, -9.964], [-11.904, 5.763, -9.844], [-4.161, 5.772, -9.846], [-15.768, 5.6, -10.02], [-13.983, 2.804, -8.048], [-6.07, 2.82, -8.049], [-18.048, 2.811, -8.058], [-2.051, 2.869, -7.986], [-9.987, 2.894, -7.954], [-0.03, 4.242, -8.066], [-8.011, 4.282, -8.009], [-15.996, 4.18, -8.048], [-12.002, 4.236, -7.979], [-4.075, 4.237, -7.982], [-12.029, 0.0, -6.015], [-14.034, 1.418, -6.015], [-8.019, 0.0, -6.015], [-10.024, 1.418, -6.015], [-4.01, 0.0, -6.015], [-6.015, 1.418, -6.015], [0.0, 0.0, -6.015], [-2.005, 1.418, -6.015], [-16.039, 0.0, -6.015], [-18.044, 1.418, -6.015], [-10.024, 2.835, -4.01], [-12.029, 4.253, -4.01], [-6.015, 2.835, -4.01], [-8.019, 4.253, -4.01], [-2.005, 2.835, -4.01], [-4.01, 4.253, -4.01], [-18.044, 2.835, -4.01], [0.0, 4.253, -4.01], [-14.034, 2.835, -4.01], [-16.039, 4.253, -4.01], [-8.019, 0.0, -2.005], [-10.024, 1.418, -2.005], [-4.01, 0.0, -2.005], [-6.015, 1.418, -2.005], [0.0, 0.0, -2.005], [-2.005, 1.418, -2.005], [-16.039, 0.0, -2.005], [-18.044, 1.418, -2.005], [-12.029, 0.0, -2.005], [-14.034, 1.418, -2.005], [-6.015, 2.835, 0.0], [-8.019, 4.253, 0.0], [-2.005, 2.835, 0.0], [-4.01, 4.253, 0.0], [-18.044, 2.835, 0.0], [0.0, 4.253, 0.0], [-14.034, 2.835, 0.0], [-16.039, 4.253, 0.0], [-10.024, 2.835, 0.0], [-12.029, 4.253, 0.0], [-4.01, 0.0, 2.005], [-6.015, 1.418, 2.005], [0.0, 0.0, 2.005], [-2.005, 1.418, 2.005], [-16.039, 0.0, 2.005], [-18.044, 1.418, 2.005], [-12.029, 0.0, 2.005], [-14.034, 1.418, 2.005], [-8.019, 0.0, 2.005], [-10.024, 1.418, 2.005], [-2.005, 2.835, 4.01], [-4.01, 4.253, 4.01], [-18.044, 2.835, 4.01], [0.0, 4.253, 4.01], [-14.034, 2.835, 4.01], [-16.039, 4.253, 4.01], [-10.024, 2.835, 4.01], [-12.029, 4.253, 4.01], [-6.015, 2.835, 4.01], [-8.019, 4.253, 4.01], [0.0, 0.0, 6.015], [-2.005, 1.418, 6.015], [-16.039, 0.0, 6.015], [-18.044, 1.418, 6.015], [-12.029, 0.0, 6.015], [-14.034, 1.418, 6.015], [-8.019, 0.0, 6.015], [-10.024, 1.418, 6.015], [-4.01, 0.0, 6.015], [-6.015, 1.418, 6.015], [-0.014, 4.192, 7.933], [-8.04, 4.176, 7.92], [-4.038, 4.274, 7.97], [-12.037, 4.247, 8.08], [-2.034, 2.871, 7.972], [-15.969, 4.278, 8.147], [-6.008, 2.852, 7.985], [-17.987, 2.874, 8.004], [-10.061, 2.815, 8.049], [-14.031, 2.764, 8.154], [-8.05, 5.684, 9.755], [-4.104, 5.828, 9.834], [-0.205, 5.573, 9.887], [-18.131, 1.175, 9.759], [-12.025, 5.726, 10.049], [-2.09, 1.507, 10.0], [-6.167, 1.558, 10.11], [-9.972, 1.438, 10.137], [-15.924, 5.638, 10.311], [-13.921, 1.534, 10.376], [-4.352, 3.822, 11.501], [-1.329, 4.389, 11.808], [-7.898, 4.385, 11.91], [-17.659, 1.727, 11.992], [-15.69, 3.471, 12.033], [-5.622, 5.861, 12.251], [-12.067, 4.635, 12.377], [-9.025, 1.955, 12.428], [-2.108, 1.917, 12.494], [-6.501, 2.579, 12.546], [-18.881, 4.845, 12.687], [-13.532, 2.618, 12.682], [-16.569, 5.435, 12.868], [-9.902, 5.365, 12.914], [-3.267, 5.433, 12.94], [-19.853, 2.675, 13.02], [-14.308, 0.369, 13.454], [-10.885, 3.074, 13.523], [-4.106, 3.085, 13.596], [-7.552, 0.37, 13.558], [-0.749, 0.334, 13.627], [-17.496, 3.232, 13.709], [-11.908, 0.897, 14.002], [-8.474, 3.711, 14.096], [-1.768, 3.778, 14.157], [-18.456, 0.972, 14.194], [-15.172, 3.808, 14.24], [-5.12, 1.008, 14.277], [-12.811, 4.294, 14.647], [-6.078, 4.289, 14.663], [-16.089, 1.494, 14.761], [-9.489, 1.453, 14.74], [-2.736, 1.445, 14.781], [-19.45, 4.334, 14.897], [-10.404, 4.869, 15.306], [-7.05, 2.069, 15.329], [-3.712, 4.878, 15.349], [-0.345, 2.072, 15.397], [-13.705, 2.106, 15.378], [-17.045, 4.948, 15.449], [-11.355, 2.6, 15.905], [-8.018, 5.444, 15.907], [-14.663, 5.495, 15.966], [-1.319, 5.455, 15.982], [-4.661, 2.646, 15.958], [-18.019, 2.638, 16.023], [-2.287, 3.175, 16.551], [-5.654, 0.333, 16.546], [-8.989, 3.173, 16.503], [-12.306, 0.339, 16.504], [-15.647, 3.199, 16.584], [-18.997, 0.368, 16.614], [-6.61, 3.767, 17.108], [-9.954, 0.916, 17.116], [-13.276, 3.791, 17.125], [-16.611, 0.962, 17.192], [-19.972, 3.77, 17.208], [-3.268, 0.933, 17.139], [-4.232, 4.325, 17.742], [-7.585, 1.481, 17.715], [-10.917, 4.314, 17.721], [-14.243, 1.497, 17.765], [-17.595, 4.334, 17.806], [-0.893, 1.491, 17.78], [-1.851, 4.895, 18.362], [-5.197, 2.053, 18.332], [-8.54, 4.885, 18.321], [-11.871, 2.052, 18.337], [-15.207, 4.903, 18.381], [-18.56, 2.064, 18.411], [-2.803, 2.627, 18.933], [-6.156, 5.457, 18.914], [-9.496, 2.621, 18.915], [-12.828, 5.464, 18.945], [-16.169, 2.64, 18.985], [-19.514, 5.464, 18.992], [-0.439, 3.186, 19.586], [-3.778, 0.349, 19.522], [-7.127, 3.174, 19.511], [-10.466, 0.339, 19.528], [-13.795, 3.187, 19.555], [-17.138, 0.353, 19.585], [-4.748, 3.769, 20.114], [-8.102, 0.928, 20.123], [-11.438, 3.766, 20.147], [-14.772, 0.938, 20.182], [-18.117, 3.775, 20.203], [-1.401, 0.933, 20.164], [-2.374, 4.329, 20.747], [-5.722, 1.484, 20.713], [-9.069, 4.316, 20.726], [-12.404, 1.484, 20.759], [-15.736, 4.328, 20.779], [-19.083, 1.49, 20.802], [-20.041, 4.897, 21.389], [-3.323, 2.059, 21.311], [-6.683, 4.889, 21.296], [-10.027, 2.052, 21.325], [-13.358, 4.894, 21.369], [-16.698, 2.063, 21.379], [-0.944, 2.629, 21.97], [-4.288, 5.465, 21.896], [-7.646, 2.618, 21.911], [-10.985, 5.456, 21.952], [-14.315, 2.627, 21.979], [-17.657, 5.466, 21.985], [-18.63, 3.191, 22.602], [-1.918, 0.354, 22.552], [-5.259, 3.184, 22.468], [-8.62, 0.338, 22.522], [-11.954, 3.18, 22.559], [-15.289, 0.344, 22.59], [-2.884, 3.761, 23.114], [-6.247, 0.922, 23.089], [-9.591, 3.751, 23.134], [-12.921, 0.932, 23.194], [-16.252, 3.767, 23.176], [-19.6, 0.946, 23.21]]}, "structure_relaxed_in_r2scan": {"lattice_angstrom": [[0.0, 5.671, 0.0], [-20.049, 0.0, 0.0], [-6.054, 0.93, 40.025]], "species": ["Ni", "Ni", "Ni", "Ni", "Ni", "Ni", "W", "W", "W", "W", "W", "W", "Ni", "Ni", "Ni", "Ni", "Ni", "Ni", "Ni", "Ni", "Ni", "Ni", "Ni", "Ni", "Ni", "Ni", "Ni", "Ni", "Ni", "Ni", "Ni", "Ni", "Ni", "Ni", "Ni", "Ni", "Ga", "As", "Ga", "Ga", "Ga", "Ga", "Ga", "As", "As", "As", "As", "As", "As", "As", "As", "As", "Ga", "As", "Ga", "Ga", "Ga", "Ga", "Ga", "Ga", "Ga", "Ga", "Ga", "As", "As", "As", "As", "As", "Ga", "As", "Ga", "As", "Ga", "As", "Ga", "As", "Ga", "As", "Ga", "As", "Ga", "As", "Ga", "As", "Ga", "As", "Ga", "As", "Ga", "As", "Ga", "As", "Ga", "As", "Ga", "As", "Ga", "As", "Ga", "As", "Ga", "As", "Ga", "As", "Ga", "As", "Ga", "As", "Ga", "As", "Ga", "As", "Ga", "As", "Ga", "As", "Ga", "As", "Ga", "As", "Ga", "As", "Ga", "As", "Ga", "As", "Ga", "As", "Ga", "As", "Ga", "As", "Ga", "As", "Ga", "As", "Ga", "As", "As", "As", "As", "As", "Ga", "As", "Ga", "Ga", "Ga", "Ga", "Ga", "Ga", "Ga", "As", "Ga", "As", "As", "As", "Ga", "As", "As", "Ga", "As", "Ga", "As", "Ga", "As", "Ga", "Ga", "Ni", "As", "Ni", "Ni", "Ni", "Ni", "Ni", "Ga", "Ni", "Ni", "Ni", "Ni", "Ni", "Ni", "Ni", "Ni", "Ni", "Ni", "Ni", "Ni", "Ni", "Ni", "Ni", "Ni", "Ni", "W", "W", "W", "W", "W", "W", "Ni", "Ni", "Ni", "Ni", "Ni", "Ni", "Ni", "Ni", "Ni", "Ni", "Ni", "Ni", "Ni", "Ni", "Ni", "Ni", "Ni", "Ni", "Ni", "Ni", "Ni", "Ni", "Ni", "Ni", "W", "W", "W", "W", "W", "W", "Ni", "Ni", "Ni", "Ni", "Ni", "Ni", "Ni", "Ni", "Ni", "Ni", "Ni", "Ni", "Ni", "Ni", "Ni", "Ni", "Ni", "Ni", "Ni", "Ni", "Ni", "Ni", "Ni", "Ni", "W", "W", "W", "W", "W", "W", "Ni", "Ni", "Ni", "Ni", "Ni", "Ni", "Ni", "Ni", "Ni", "Ni", "Ni", "Ni", "Ni", "Ni", "Ni", "Ni", "Ni", "Ni"], "cartesian_positions_angstrom": [[-1.165, 3.388, -16.362], [-17.852, 0.565, -16.348], [-11.185, 0.579, -16.253], [-14.517, 3.42, -16.244], [-4.505, 0.57, -16.285], [-7.831, 3.4, -16.239], [-18.833, 3.95, -15.784], [-15.474, 1.142, -15.67], [-12.11, 3.984, -15.645], [-2.126, 1.113, -15.718], [-8.784, 1.124, -15.643], [-5.44, 3.957, -15.646], [-19.746, 1.69, -15.281], [-16.45, 4.538, -15.173], [-3.071, 4.5, -15.146], [-13.097, 1.75, -15.074], [-6.356, 1.719, -15.096], [-9.758, 4.53, -15.066], [-10.693, 2.238, -14.498], [-0.682, 5.048, -14.586], [-17.406, 2.228, -14.564], [-14.049, 5.104, -14.428], [-3.984, 2.226, -14.451], [-7.365, 5.096, -14.426], [-1.611, 2.829, -14.016], [-18.407, 5.709, -13.978], [-11.73, 5.816, -13.877], [-4.984, 5.728, -13.899], [-15.138, 2.903, -13.801], [-8.327, 2.79, -13.822], [-19.327, 3.378, -13.321], [-15.987, 0.495, -13.25], [-12.557, 3.43, -13.219], [-2.609, 0.403, -13.231], [-9.32, 0.472, -13.176], [-5.916, 3.472, -13.181], [-0.278, 1.2, -13.028], [-17.108, 4.088, -12.926], [-6.835, 1.245, -12.806], [-13.706, 1.338, -12.746], [-10.152, 2.518, -12.191], [-17.814, 1.701, -12.258], [-2.998, 2.49, -12.129], [-14.477, 4.451, -12.167], [-7.98, 4.435, -12.209], [-0.982, 4.536, -12.244], [-4.165, 4.636, -12.062], [-11.093, 4.78, -11.981], [-6.095, 1.566, -10.203], [-13.886, 1.473, -10.121], [-2.185, 1.496, -9.962], [-9.957, 1.516, -9.935], [-0.165, 5.706, -10.08], [-17.975, 1.189, -9.931], [-7.985, 5.727, -9.971], [-11.917, 5.75, -9.861], [-4.19, 5.76, -9.877], [-15.788, 5.631, -10.0], [-13.978, 2.812, -8.043], [-6.067, 2.821, -8.046], [-18.046, 2.821, -8.057], [-2.055, 2.884, -7.985], [-9.99, 2.892, -7.956], [-0.026, 4.253, -8.065], [-8.011, 4.28, -8.003], [-15.994, 4.184, -8.035], [-12.005, 4.243, -7.975], [-4.081, 4.249, -7.984], [-12.029, 0.0, -6.015], [-14.034, 1.418, -6.015], [-8.019, 0.0, -6.015], [-10.024, 1.418, -6.015], [-4.01, 0.0, -6.015], [-6.015, 1.418, -6.015], [0.0, 0.0, -6.015], [-2.005, 1.418, -6.015], [-16.039, 0.0, -6.015], [-18.044, 1.418, -6.015], [-10.024, 2.835, -4.01], [-12.029, 4.253, -4.01], [-6.015, 2.835, -4.01], [-8.019, 4.253, -4.01], [-2.005, 2.835, -4.01], [-4.01, 4.253, -4.01], [-18.044, 2.835, -4.01], [0.0, 4.253, -4.01], [-14.034, 2.835, -4.01], [-16.039, 4.253, -4.01], [-8.019, 0.0, -2.005], [-10.024, 1.418, -2.005], [-4.01, 0.0, -2.005], [-6.015, 1.418, -2.005], [0.0, 0.0, -2.005], [-2.005, 1.418, -2.005], [-16.039, 0.0, -2.005], [-18.044, 1.418, -2.005], [-12.029, 0.0, -2.005], [-14.034, 1.418, -2.005], [-6.015, 2.835, 0.0], [-8.019, 4.253, 0.0], [-2.005, 2.835, 0.0], [-4.01, 4.253, 0.0], [-18.044, 2.835, 0.0], [0.0, 4.253, 0.0], [-14.034, 2.835, 0.0], [-16.039, 4.253, 0.0], [-10.024, 2.835, 0.0], [-12.029, 4.253, 0.0], [-4.01, 0.0, 2.005], [-6.015, 1.418, 2.005], [0.0, 0.0, 2.005], [-2.005, 1.418, 2.005], [-16.039, 0.0, 2.005], [-18.044, 1.418, 2.005], [-12.029, 0.0, 2.005], [-14.034, 1.418, 2.005], [-8.019, 0.0, 2.005], [-10.024, 1.418, 2.005], [-2.005, 2.835, 4.01], [-4.01, 4.253, 4.01], [-18.044, 2.835, 4.01], [0.0, 4.253, 4.01], [-14.034, 2.835, 4.01], [-16.039, 4.253, 4.01], [-10.024, 2.835, 4.01], [-12.029, 4.253, 4.01], [-6.015, 2.835, 4.01], [-8.019, 4.253, 4.01], [0.0, 0.0, 6.015], [-2.005, 1.418, 6.015], [-16.039, 0.0, 6.015], [-18.044, 1.418, 6.015], [-12.029, 0.0, 6.015], [-14.034, 1.418, 6.015], [-8.019, 0.0, 6.015], [-10.024, 1.418, 6.015], [-4.01, 0.0, 6.015], [-6.015, 1.418, 6.015], [-0.015, 4.185, 7.919], [-8.047, 4.174, 7.912], [-4.051, 4.28, 7.968], [-12.043, 4.254, 8.072], [-2.046, 2.879, 7.974], [-15.972, 4.28, 8.135], [-6.017, 2.843, 7.998], [-17.987, 2.865, 8.018], [-10.068, 2.815, 8.052], [-14.03, 2.763, 8.143], [-8.059, 5.678, 9.758], [-4.122, 5.833, 9.845], [-0.248, 5.546, 9.891], [-18.153, 1.152, 9.756], [-12.041, 5.73, 10.061], [-2.096, 1.524, 10.005], [-6.178, 1.55, 10.099], [-9.976, 1.438, 10.132], [-15.927, 5.646, 10.308], [-13.929, 1.549, 10.335], [-4.336, 3.79, 11.49], [-1.318, 4.379, 11.821], [-7.876, 4.408, 11.922], [-17.738, 1.72, 12.006], [-15.7, 3.444, 12.04], [-5.614, 5.8, 12.288], [-12.047, 4.666, 12.414], [-9.01, 1.966, 12.43], [-2.098, 1.908, 12.509], [-6.483, 2.565, 12.465], [-18.844, 4.838, 12.706], [-13.5, 2.627, 12.72], [-16.542, 5.436, 12.844], [-9.887, 5.362, 12.918], [-3.253, 5.436, 12.935], [-19.864, 2.679, 13.03], [-14.301, 0.344, 13.453], [-10.883, 3.059, 13.522], [-4.109, 3.078, 13.605], [-7.558, 0.384, 13.566], [-0.764, 0.312, 13.64], [-17.475, 3.224, 13.715], [-11.909, 0.891, 14.022], [-8.462, 3.702, 14.093], [-1.782, 3.77, 14.159], [-18.454, 0.979, 14.202], [-15.177, 3.812, 14.244], [-5.106, 1.009, 14.28], [-12.803, 4.296, 14.672], [-6.08, 4.291, 14.684], [-16.08, 1.491, 14.743], [-9.49, 1.459, 14.746], [-2.727, 1.454, 14.795], [-19.448, 4.346, 14.913], [-10.391, 4.874, 15.304], [-7.049, 2.059, 15.337], [-3.716, 4.882, 15.345], [-0.339, 2.07, 15.398], [-13.709, 2.106, 15.368], [-17.046, 4.957, 15.45], [-11.351, 2.602, 15.909], [-8.012, 5.441, 15.916], [-14.662, 5.495, 15.969], [-1.324, 5.444, 15.982], [-4.652, 2.641, 15.964], [-18.018, 2.635, 16.026], [-2.288, 3.187, 16.549], [-5.653, 0.346, 16.552], [-8.989, 3.183, 16.5], [-12.304, 0.35, 16.5], [-15.639, 3.216, 16.582], [-18.992, 0.388, 16.62], [-6.598, 3.765, 17.11], [-9.946, 0.907, 17.11], [-13.263, 3.78, 17.117], [-16.594, 0.962, 17.191], [-19.968, 3.768, 17.206], [-3.264, 0.924, 17.137], [-4.224, 4.334, 17.742], [-7.58, 1.498, 17.714], [-10.906, 4.321, 17.718], [-14.232, 1.511, 17.764], [-17.587, 4.349, 17.801], [-0.891, 1.495, 17.777], [-1.846, 4.896, 18.368], [-5.196, 2.06, 18.334], [-8.537, 4.888, 18.326], [-11.863, 2.055, 18.337], [-15.201, 4.908, 18.385], [-18.55, 2.072, 18.411], [-2.802, 2.621, 18.93], [-6.154, 5.455, 18.914], [-9.494, 2.614, 18.917], [-12.829, 5.461, 18.938], [-16.165, 2.636, 18.982], [-19.511, 5.461, 18.992], [-0.435, 3.191, 19.585], [-3.78, 0.359, 19.523], [-7.127, 3.186, 19.513], [-10.468, 0.351, 19.529], [-13.792, 3.196, 19.554], [-17.139, 0.367, 19.583], [-4.74, 3.763, 20.105], [-8.097, 0.923, 20.121], [-11.429, 3.761, 20.139], [-14.765, 0.936, 20.177], [-18.104, 3.769, 20.195], [-1.397, 0.932, 20.16], [-2.369, 4.335, 20.744], [-5.721, 1.491, 20.709], [-9.07, 4.325, 20.728], [-12.399, 1.491, 20.755], [-15.735, 4.336, 20.777], [-19.075, 1.496, 20.799], [-20.042, 4.897, 21.377], [-3.326, 2.058, 21.305], [-6.686, 4.889, 21.287], [-10.029, 2.05, 21.322], [-13.36, 4.894, 21.359], [-16.694, 2.061, 21.375], [-0.942, 2.623, 21.971], [-4.29, 5.458, 21.895], [-7.652, 2.613, 21.912], [-10.992, 5.452, 21.953], [-14.313, 2.62, 21.979], [-17.662, 5.462, 21.982], [-18.628, 3.204, 22.592], [-1.917, 0.36, 22.544], [-5.261, 3.193, 22.457], [-8.632, 0.339, 22.522], [-11.955, 3.195, 22.556], [-15.295, 0.347, 22.588], [-2.885, 3.752, 23.108], [-6.243, 0.91, 23.079], [-9.59, 3.745, 23.132], [-12.914, 0.922, 23.185], [-16.248, 3.762, 23.166], [-19.597, 0.933, 23.203]]}}], "notes_on_the_results": {"notes": ["the search could add or remove atoms at the chemical potentials given, as if from a reservoir, and the interface energy includes what that gained; had the two crystals been their only source, with pure elements left over, the same cells would give 1.00 J/m², or less if those elements reacted in turn", "the calculated gap is 0.2 to 0.4 eV narrower than the measured one"]}, "run_times": ["structure search with the learned potential PET-MAD, 8 runs (165 to 283 atoms): 642 to 1,632 s each on 16 vCPUs (AMD EPYC, Intel Xeon).", "r²SCAN relaxation in our DFT code, 2 runs (276 to 283 atoms): 519 to 693 s each on 60 vCPUs (AMD EPYC).", "r²SCAN single point in our DFT code (283 atoms): 8,676 s on 60 vCPUs (Intel Xeon).", "r²SCAN single point in our DFT code (276 atoms): 530 s on 60 vCPUs (AMD EPYC)."]}